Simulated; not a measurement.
{"formula": "Sc4FeRu3", "space_group": "I4/mmm", "property": "relaxed structure and formation energy", "method": {"name": "r²SCAN", "program": "dft", "known_error": "On magnetic metals in our tests, it missed measured formation enthalpies by 0.08 eV per atom and volumes by 2% on average. Its competing phases and elements may have used any of our builds. Put on one zero, their energies agreed within 0.13 meV per atom in nine of ten, but about one magnetic run in fifty ended in another state."}, "notes": ["A learned potential took the relaxation's first steps, and DFT finished it. No distortion of lower symmetry was looked for, except any that an order of spins or orbitals brings, so the crystal may be unstable against one.", "The hull is built from a list of measured and predicted phases of these elements, in the same method. Most of those were relaxed by a learned potential and then loosely by DFT, which in a few left the potential's cell as it was.", "In our tests the cohesive energies of 22 transition metals missed by 0.4 eV per atom on average, and a compound carries its elements' errors in proportion.", "The states at the Fermi level are averaged over about 0.1 eV.", "A label such as Ru1 counts that element's sites, in the structure's order.", "The formation energy is relative to hcp Sc (ferromagnetic in r²SCAN, unlike the real metal; the moments lower that metal by about 40 meV per Sc atom), ferromagnetic bcc Fe and hcp Ru.", "Our list of phases has no other structure of this formula, so none was compared.", "r²SCAN puts the magnetic metals Cr, Fe and Co too low in energy beside many of their compounds, so one that has been made can seem unstable, most of all where that element is among its competing phases. In our tests, the formation energies of CoSb, Co₂P, Zr₂Co, HfCo₂, FeGe, FeSi and Cr₃Si lay about 0.1 to 0.2 eV per atom above measured ones, but those of Pt's alloys with Cr or Fe (CrPt₃, FePt, FePt₃ and Fe₃Pt) lay about as far below.", "r²SCAN can give a metal moments that are too large, or that the real one lacks, and can choose the wrong order."], "caution": "Some of these results are doubtful; see the notes after them.", "values": {"formation_energy_eV_per_atom": -0.433, "energy_above_hull_meV_per_atom": 61, "cohesive_energy_eV_per_atom": 5.39, "band_gap_eV": 0.0, "states_at_fermi_level_per_eV_per_atom": 0.49, "unenhanced_sommerfeld_coefficient_mJ_per_K2_per_mol_of_atoms": 1.15, "density_g_per_cm3": 6.77, "volume_Å3_per_atom": 16.53, "magnetic_order": "antiferromagnetic", "kind_of_order_is_decided_in_this_method": true, "net_moment_μB_per_formula_unit": 0.0, "dimensions_of_bonding": 3, "is_polar": false, "nearest_neighbours_Å": {"Sc–Ru": 2.73, "Sc–Fe": 2.81}, "neighbours": {"Sc": "6 Ru (2 at 2.73, 2 at 2.77 and 2 at 2.81 Å), 2 Fe at 2.81 Å and 6 Sc (1 at 3.12, 4 at 3.21 and 1 at 3.30 Å)", "Fe": "8 Sc at 2.81 Å and 6 Ru (2 at 3.18 and 4 at 3.21 Å)", "Ru1": "8 Sc at 2.81 Å, 4 Fe at 3.21 Å and 2 Ru at 3.25 Å", "Ru2": "8 Sc (4 at 2.73 and 4 at 2.77 Å), 1 Fe at 3.18 Å and 5 Ru (4 at 3.21 and 1 at 3.25 Å)"}, "lowest_mixture_of_other_formulas": [{"formula": "Sc5Ru4", "space_group": "I4/mmm", "share_of_atoms": 0.562, "formation_energy_eV_per_atom": -0.565, "structure_is_from": "our own calculations"}, {"formula": "Sc3Ru2", "space_group": "I4/mmm", "share_of_atoms": 0.312, "formation_energy_eV_per_atom": -0.564, "structure_is_by_analogy": true}, {"formula": "Fe", "share_of_atoms": 0.125}], "energy_above_that_mixture_meV_per_atom": 61}, "structure": {"cell": {"a": 4.537, "c": 12.851}, "sites": [["Sc", "8g", 0, 0.5, 0.1284], ["Fe", "2a", 0, 0, 0], ["Ru", "2b", 0, 0, 0.5], ["Ru", "4e", 0, 0, 0.2473]], "relaxed_in": "r²SCAN", "before_relaxation": {"source": "a calculated one from the Alexandria database", "space_group": "I4/mmm", "cell": {"a": 4.548, "c": 12.79}, "sites": [["Sc", "8g", 0, 0.5, 0.1265], ["Fe", "2a", 0, 0, 0], ["Ru", "2b", 0, 0, 0.5], ["Ru", "4e", 0, 0, 0.2469]]}}, "notes_on_the_results": {"notes": ["In its magnetic order, a distortion strains the crystal by up to 0.8% and shifts atoms by up to 0.02 Å, which is averaged out in the structure that is given."]}, "run_times": {"relaxation_and_ground_state": ["The learned potential PET-OMat, first guess at the structure, which DFT may not use (8 atoms): 7 s on 4 vCPUs (AMD EPYC).", "r²SCAN single point, 6 runs (8 atoms): from 7 s (75 k-points, spin-polarised) to 37 s (800 k-points, spin-polarised) on 4 vCPUs (Intel Xeon), summing to 1.7 min.", "r²SCAN single point, 6 runs (16 atoms, spin-polarised): from 9 s (196 k-points, light settings) to 52 s (392 k-points) on 16 vCPUs (AMD EPYC), summing to 2.9 min.", "r²SCAN relaxation, 5 runs (spin-polarised): from 11 s (8 atoms, 256 k-points, 6 steps) to 3.4 min (16 atoms, 392 k-points, 6 steps) on 16 vCPUs (AMD EPYC), summing to 7.5 min.", "r²SCAN single point with band energies (16 atoms, 392 k-points, bands at 282 k-points, spin-polarised): 92 s on 16 vCPUs (AMD EPYC).", "Together these used 3.3 vCPU-hours."]}}